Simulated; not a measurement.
{"molecule": "ZrF3", "what": "How zirconium trifluoride ionises, takes up an electron and breaks into ions, in the gas", "formula": "F3Zr", "about": "Each species is calculated as one molecule in vacuum, in its lowest form found. Molecules are chosen to fill series, and some have never been made.", "series": ["The ions of MF3, in the gas", "The ions of ZrF2X, in the gas", "The ions of ZrX3, in the gas", "The ions of ZrH₃₋ₙFₙ, in the gas", "The ions of ZrMe₃₋ₙFₙ, in the gas", "The ions of ZrFₙ, in the gas", "The ions of ZrF₃₋ₙClₙ, in the gas", "The ions of ZrF₃₋ₙ(NH2)ₙ, in the gas", "The ions of ZrF₃₋ₙ(NMe2)ₙ, in the gas", "The ions of ZrF₃₋ₙ(OH)ₙ, in the gas", "Ions by the loss of F from MF3, in the gas", "Ions by the loss of F from ZrF2X, in the gas", "Ions by the loss of X from ZrF2X, in the gas", "Ions by the loss of X from ZrX3, in the gas", "Ions by the loss of F from ZrH₃₋ₙFₙ, in the gas", "Ions by the loss of F from ZrFₙ, in the gas", "Ions by the loss of F from ZrF₃₋ₙClₙ, in the gas", "Ions by the loss of F from ZrF₃₋ₙ(NMe2)ₙ, in the gas", "Ions by the loss of F from ZrF₃₋ₙ(OH)ₙ, in the gas"], "method": {"program": "PySCF 2.15.1, with density fitting. Our own code converges most of its orbitals, by direct minimisation, moves the atoms, and does some of its sums in a faster order.", "structures": "Relaxed in ωB97X-D3(BJ) and def2-TZVP (def2-SVP on C and H past 12 atoms), with core potentials beyond Kr, and with diffuse s and p functions for an anion. Differences of its forces gave the harmonic vibrations. Hirshfeld's charges and spins rest on spherical, spin-restricted Hartree–Fock atoms in their ground configurations, with fractional fillings.", "search": "A neutral's shapes, conformers and spins were searched with the learned potential OrbMol-v2, and then with DFT. Each ion was relaxed in its likely spins, first in def2-SVP, from the neutral's structure, from forms that the potential proposed and, with up to 8 atoms, from stretched and bent ones. It's the lowest form that any start reached, even if its bonds changed. Other isomers weren't searched for, and may lie lower.", "energies": "Differences of single points on those structures, with all electrons and scalar relativity (X2C), in x2c-TZVPPall with diffuse s, p and d functions (on H, x2c-TZVPall with a diffuse s). Each electronic state is the lowest found in ωB97X-D3(BJ), and the other methods start from it. Open shells are unrestricted, and so is a singlet where that was found to lower it. The main method is ωB97M-V, whose VV10 term is added after convergence, and B2GP-PLYP is a double hybrid. Each species has the spin that is lowest in ωB97M-V, unless all three other functionals put another lower. PBE0, and r²SCAN more so, tend to spread a hole or an extra electron too widely, which makes such ions too stable. An anion counts only if it holds its electron, in ωB97M-V and at its own structure, since the energy of one that doesn't depends on the basis.", "CCSD(T)": "On BHandHLYP's determinant of the same state, in x2c-QZVPPall with diffuse s to f functions (on H, x2c-TZVPPall with diffuse s and p). The empty orbitals are cut to the natural ones with fillings over about 10⁻⁴, and MP2 adds the rest. The valence is correlated, with the outer core of groups 1 to 12 and the filled d shell of groups 13 and 14. It isn't extrapolated to a complete basis.", "shared_terms": "Every method's value includes the same spin–orbit shift, from two-component X2C with Boettger's screening, in a split-valence basis, with 30% exact and 70% non-collinear Slater exchange, whose spin part is scaled where a transition metal's spin would otherwise change. In tests that scaling itself lowered a state by up to 0.14 eV (2% of an ionisation energy), and which states had it isn't recorded. The shift can also miss much of a degenerate level's lowering, which matters most in small radicals of heavy metals. Adiabatic values and thresholds are for 0 K, with the same unscaled zero-point energies. Vertical ones have none. An affinity is positive where the anion lies below the neutral.", "neutrals_whose_search_was_refined_in_PBE0-D3(BJ)_in_dft": ["ZrF3", "ZrF2"]}, "checks_against_measurements": ["On 24 measured vertical ionisation energies of transition metals' compounds (d⁰ and d¹⁰ halides and oxides, metallocenes and two carbonyls), ωB97M-V is off by a mean of 0.22 eV (2.3%), which passes the limit of 5% that was set beforehand, as do its trends. Its mean signed error is -0.7%, and its largest is 0.64 eV. Its differences between related molecules are 32% off, and 27 of the 30 that are clearly not zero have the right sign. The other methods' mean errors are PBE0-D3(BJ) 3.5% on 24, r²SCAN-D4 4.2% on 24, B2GP-PLYP-D3(BJ) 4.2% on 24, CCSD(T) 1.6% on 16.", "On 23 measured adiabatic ionisation energies of transition metals' compounds (small oxides, carbonyls, Cp compounds and three monofluorides), ωB97M-V is off by a mean of 0.22 eV (2.9%), which passes the limit of 5% that was set beforehand, as do its trends. It had no case like this one, so this counts as unchecked.", "On 36 measured adiabatic electron affinities of transition metals' compounds (mostly oxides and carbonyls, with only two halides), ωB97M-V is off by a mean of 0.20 eV (9.8%), which passes the limit of 12% that was set beforehand, as do its trends. It had no case like this one, so this counts as unchecked.", "On 14 measured vertical detachment energies (two thirds of them of metal halides' closed-shell anions), ωB97M-V is off by a mean of 0.13 eV (2.7%), but that is too few to judge. It gave no value for 1 more. Its mean signed error is -2.0%, and its largest is 0.22 eV. Its differences between related molecules are 17% off, and 5 of the 5 that are clearly not zero have the right sign. The other methods' mean errors are PBE0-D3(BJ) 11.1% on 14, r²SCAN-D4 15.0% on 14, B2GP-PLYP-D3(BJ) 5.4% on 14, CCSD(T) 1.2% on 14.", "On 16 measured thresholds of dissociative ionisation (of halomethanes, three hydrides and three carbonyls), ωB97M-V is off by a mean of 0.25 eV (2.1%), which passes the limit of 3% that was set beforehand, as do its trends. It had no case like this one, so this counts as unchecked.", "Vertical affinities and the other thresholds have no check of their own."], "check_of_the_search": "120 of these molecules, of up to 25 atoms, were drawn at random and calculated again from other starts, with twice the search. Of 63 main-group ones, 59 kept their ionisation energies and adiabatic affinity within 0.05 eV (about 0.5% of an ionisation energy), and in 1 a value changed by over 0.2 eV or only one search found the ion. Of 57 with a transition metal, 54 kept their ionisation energies and adiabatic affinity within 0.05 eV (about 0.5% of an ionisation energy), and in none a value changed by over 0.2 eV or only one search found the ion.", "check_in_a_second_code": "Psi4 1.11 repeated ωB97M-V's single points for 56 small molecules drawn at random, from its own first guess and with no search for the electronic state. Of 99 adiabatic ionisation energies and affinities, 88 agree within 0.02 eV (about 0.2% of an ionisation energy, or 1% of an affinity), and 9 differ by over 0.1 eV. In 8 of those Psi4's total energies are the higher, as they would be if it stopped in a higher state. The median difference is 0.3 meV. ", "doubts": ["Some of these results are doubtful; see the notes after them."], "ionisation": {"vertical_ionisation_energy": {"eV": {"ωB97M-V": 8.15, "PBE0-D3(BJ)": 8.24, "r²SCAN-D4": 8.16, "B2GP-PLYP-D3(BJ)": 8.19, "CCSD(T)": 8.19}, "agreement": "They agree on its sign, and span 0.09 eV (1% of ωB97M-V's).", "of_which_eV": {"spin–orbit": 0.0}}, "adiabatic_ionisation_energy": {"eV": {"ωB97M-V": 7.88, "PBE0-D3(BJ)": 7.91, "r²SCAN-D4": 7.85, "B2GP-PLYP-D3(BJ)": 7.94, "CCSD(T)": 7.93}, "agreement": "They agree on its sign, and span 0.09 eV (1% of ωB97M-V's).", "of_which_eV": {"zero-point": 0.03, "spin–orbit": 0.0}}, "the_ion's_relaxation_from_the_neutral's_structure_in_ωB97M-V_eV": -0.3, "the_orbital_that_is_emptied_in_ωB97M-V": {"percent_on": {"Zr 4d": 61, "Zr 5s": 33}, "rms_radius_Å": 1.6, "without_that_electron_it_is_a": "singlet"}}, "attachment": {"vertical_electron_affinity": {"eV": {"ωB97M-V": 0.96, "PBE0-D3(BJ)": 0.88, "r²SCAN-D4": 0.8, "B2GP-PLYP-D3(BJ)": 0.98, "CCSD(T)": 1.09}, "agreement": "They agree on its sign, and span 0.29 eV (30% of ωB97M-V's).", "of_which_eV": {"spin–orbit": 0.0}}, "adiabatic_electron_affinity": {"eV": {"ωB97M-V": 1.01, "PBE0-D3(BJ)": 0.9, "r²SCAN-D4": 0.83, "B2GP-PLYP-D3(BJ)": 1.02, "CCSD(T)": 1.12}, "agreement": "They agree on its sign, and span 0.29 eV (29% of ωB97M-V's).", "of_which_eV": {"zero-point": 0.01, "spin–orbit": 0.0}}, "anion's_vertical_detachment_energy": {"eV": {"ωB97M-V": 1.06, "PBE0-D3(BJ)": 0.98, "r²SCAN-D4": 0.89, "B2GP-PLYP-D3(BJ)": 1.07, "CCSD(T)": 1.18}, "agreement": "They agree on its sign, and span 0.29 eV (27% of ωB97M-V's).", "of_which_eV": {"spin–orbit": 0.0}}, "the_ion's_relaxation_from_the_neutral's_structure_in_ωB97M-V_eV": -0.04, "the_extra_electron's_orbital_in_the_relaxed_anion_in_ωB97M-V": {"percent_on": {"Zr 5s": 51, "Zr 4d": 45}, "rms_radius_Å": 2.1, "without_that_electron_it_is_a": "doublet"}}, "breaking": {"a_threshold_is": "The least energy that an electron has to bring, for two parts at rest in their lowest forms. An ion can appear later than that, since no barrier or rate of breaking is calculated, and attachment happens only at the molecule's resonances, which aren't calculated either. A negative threshold means that the step gives out energy. To break a bond into neutrals or an ion pair, an electron usually has to excite the molecule first, which can take several eV more than the energy given. Only the breaks that are listed were calculated, and another, such as one within a ligand or the loss of H2 or HX, may need less.", "breaks": [{"parts": [{"species": "ZrF2", "name": "zirconium difluoride", "spins": {"ZrF2": "triplet"}, "notes": ["Its ions weren't calculated here."]}, {"species": "F", "name": "fluorine atom", "spins": {"F": "doublet", "F⁺": "triplet", "F⁻": "singlet"}, "in_ωB97M-V_eV": {"adiabatic ionisation energy": 17.43, "adiabatic electron affinity": 3.34}}], "thresholds": [{"bond dissociation energy at 0 K": "ZrF3 → ZrF2 + F", "eV": {"ωB97M-V": 6.94, "PBE0-D3(BJ)": 6.77, "r²SCAN-D4": 6.91, "B2GP-PLYP-D3(BJ)": 6.93, "CCSD(T)": 6.97}, "agreement": "They agree on its sign, and span 0.20 eV (3% of ωB97M-V's).", "of_which_eV": {"zero-point": -0.06, "spin–orbit": -0.01}}, {"dissociative ionisation": "e⁻ + ZrF3 → ZrF2 + F⁺ + 2 e⁻", "eV": {"ωB97M-V": 24.37, "PBE0-D3(BJ)": 24.2, "r²SCAN-D4": 24.43, "B2GP-PLYP-D3(BJ)": 24.3, "CCSD(T)": 24.3}, "agreement": "They agree on its sign, and span 0.23 eV (1% of ωB97M-V's).", "of_which_eV": {"zero-point": -0.06, "spin–orbit": -0.01}, "dissociation_energy_of_ZrF3⁺_into_these_in_ωB97M-V_eV": 16.48}, {"dissociative attachment": "e⁻ + ZrF3 → ZrF2 + F⁻", "eV": {"ωB97M-V": 3.6, "PBE0-D3(BJ)": 3.55, "r²SCAN-D4": 3.62, "B2GP-PLYP-D3(BJ)": 3.58, "CCSD(T)": 3.63}, "agreement": "They agree on its sign, and span 0.08 eV (2% of ωB97M-V's).", "of_which_eV": {"zero-point": -0.06, "spin–orbit": -0.01}, "dissociation_energy_of_ZrF3⁻_into_these_in_ωB97M-V_eV": 4.61}]}], "notes": ["Some or all of the channels that give an ion of ZrF2 are missing here, and they may need much less than those given."]}, "structures": [{"species": "ZrF3", "spin": "doublet", "⟨S²⟩_in_ωB97M-V": 0.75, "in_ωB97X-D3(BJ)": {"parts": [{"part": "Zr", "count": 1, "Hirshfeld_charge_e": 0.85, "Hirshfeld_spin": 0.97}, {"part": "F", "count": 3, "distances_Å": {"Zr–F": 1.913}, "Hirshfeld_charge_e": -0.28, "Hirshfeld_spin": 0.01}], "angles_degrees": {"F–Zr–F": [120]}, "zero_point_energy_eV": 0.145, "harmonic_wavenumbers_cm⁻¹": "54 155 158 633 666 667", "atoms_Å": "Zr 0.000 0.000 0.000; F 0.401 1.126 -1.494; F 1.324 -0.311 1.345; F -1.721 -0.822 0.146"}}, {"species": "ZrF3⁺", "spin": "singlet", "starts_relaxed": {"by the learned potential": 22, "by DFT": 7}, "in_ωB97X-D3(BJ)": {"parts": [{"part": "Zr", "count": 1, "Hirshfeld_charge_e": 1.52}, {"part": "F", "count": 3, "distances_Å": {"Zr–F": 1.841}, "Hirshfeld_charge_e": -0.17}], "angles_degrees": {"F–Zr–F": [111]}, "zero_point_energy_eV": 0.173, "harmonic_wavenumbers_cm⁻¹": "132 177 184 763 766 767", "atoms_Å": "Zr 0.000 0.000 0.000; F 0.057 -1.177 1.415; F 0.674 -0.768 -1.531; F -1.706 0.637 -0.271"}}, {"species": "ZrF3⁻", "spin": "singlet", "spins_relaxed": ["singlet", "triplet"], "starts_relaxed": {"by the learned potential": 36, "by DFT": 14}, "in_ωB97X-D3(BJ)": {"parts": [{"part": "Zr", "count": 1, "Hirshfeld_charge_e": 0.04}, {"part": "F", "count": 3, "distances_Å": {"Zr–F": 1.951}, "Hirshfeld_charge_e": -0.35}], "angles_degrees": {"F–Zr–F": [120]}, "zero_point_energy_eV": 0.131, "harmonic_wavenumbers_cm⁻¹": "94 129 133 559 597 597", "atoms_Å": "Zr 0.000 0.000 0.000; F -0.176 -1.106 1.598; F 1.765 0.372 -0.745; F -1.595 0.729 -0.856"}}], "notes_on_the_results": {"doubts": ["The singlet of ZrF2 lies too close to its triplet to be sure of its spin."]}, "run_times": ["ωB97X-D3(BJ) relaxations of a neutral species, with its vibrations, and its single points in four functionals and with spin–orbit coupling, and its ions at that structure, its Hartree–Fock orbitals and its dipole in small fields, in PySCF, 2 runs (1 to 4 atoms): 14 to 297 s each on 4 vCPUs (AMD EPYC).", "CCSD(T) in a quadruple-zeta basis, in PySCF, 6 runs (4 atoms): 46 to 158 s each on 16 vCPUs (AMD EPYC, Intel Xeon).", "search over the ions' shapes, conformers and spins, with the learned potential OrbMol-v2 (4 atoms): 17 s on 4 vCPUs (AMD EPYC).", "ωB97X-D3(BJ) relaxations of a cation, with its vibrations, and its single points in four functionals and with spin–orbit coupling, in PySCF, 2 runs (1 to 4 atoms): 10 to 173 s each on 4 vCPUs (AMD EPYC).", "ωB97X-D3(BJ) relaxations of an anion, with its vibrations, and its single points in four functionals and with spin–orbit coupling, in PySCF, 2 runs (1 to 4 atoms): 13 to 431 s each on 4 vCPUs (AMD EPYC).", "ωB97X-D3(BJ) relaxations of a neutral species, with its vibrations, and its single points in four functionals and with spin–orbit coupling, in PySCF (3 atoms): 160 s on 4 vCPUs (AMD EPYC).", "CCSD(T) in a quadruple-zeta basis, in PySCF (3 atoms): 51 s on 8 vCPUs (AMD EPYC).", "CCSD(T) in a quadruple-zeta basis, in PySCF, 3 runs (1 atoms): 7 to 8 s each on 4 vCPUs (AMD EPYC)."]}